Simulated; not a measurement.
{"formula": "C7H13InO2", "space_group": "P-1", "property": "relaxed structure and formation energy", "method": {"name": "r²SCAN+rVV10", "program": "dft", "known_error": "On molecular and organic crystals with hydrogen in our tests, none with a Hubbard U, it put 14 formation energies 0.1 eV per atom below their measured enthalpies, and made volumes 5% too small, on average. Its competing phases and elements may have used any of our builds. Put on one zero, their energies agreed within 0.13 meV per atom in nine of ten, but about one magnetic run in fifty ended in another state."}, "notes": ["The hull is built from a list of measured and predicted phases of these elements, in the same method. Most of those were relaxed by a learned potential and then loosely by DFT, which in a few left the potential's cell as it was.", "The formation energy leaves out zero-point energy, which matters with so much hydrogen.", "The cohesive energy is relative to free atoms, and not to free molecules.", "An organic compound can lie far above the hull and still keep, since its bonds change only over high barriers.", "The groups are judged by their atoms' distances, and leave out bonds to metals.", "A label such as H1 counts that element's sites, in the structure's order.", "The formation energy is relative to fcc In, H₂ molecules, graphite and O₂ molecules.", "Our list of phases has no other structure of this formula, so none was compared.", "In a crystal of molecules, the gap in r²SCAN+rVV10 was typically 35 to 45% narrower than by G₀W₀ in our tests."], "structure": {"cell": {"a": 7.619, "b": 8.083, "c": 8.383, "alpha": 101.21, "beta": 112.09, "gamma": 106.96}, "sites": [["In", "2i", -0.005, 0.2406, 0.0047], ["H", "2i", 0.0566, 0.8754, 0.3937], ["H", "2i", 0.184, 0.6815, 0.5982], ["H", "2i", 0.2055, 0.4155, 0.8459], ["H", "2i", 0.2943, 0.2437, 0.9031], ["H", "2i", 0.2789, 0.043, 0.5939], ["H", "2i", 0.3177, 0.3347, 0.627], ["H", "2i", 0.2999, 0.9363, 0.3993], ["H", "2i", 0.4056, 0.6413, 0.7221], ["H", "2i", 0.3494, 0.7809, 0.959], ["H", "2i", 0.3802, 0.458, 0.0743], ["H", "2i", 0.3881, 0.7658, 0.1766], ["H", "2i", 0.4117, 0.9794, 0.139], ["H", "2i", 0.4017, 0.7558, 0.5605], ["C", "2i", 0.1718, 0.1358, 0.3637], ["C", "2i", 0.2198, 0.4679, 0.4359], ["C", "2i", 0.2047, -0.0089, 0.4447], ["C", "2i", 0.2402, 0.3133, 0.4823], ["C", "2i", 0.2489, 0.3523, 0.9502], ["C", "2i", 0.3097, 0.6467, 0.5903], ["C", "2i", 0.3275, 0.8301, 0.0777], ["O", "2i", 0.0831, 0.0819, 0.1875], ["O", "2i", 0.1285, 0.4688, 0.2756]], "relaxed_in": "r²SCAN+rVV10", "before_relaxation": {"source": "a measured one from the Crystallography Open Database", "space_group": "P-1", "cell": {"a": 8.033, "b": 8.507, "c": 8.581, "alpha": 101.46, "beta": 112.48, "gamma": 108.39}, "sites": [["In", "2i", 0.0018, 0.23, 0.008], ["H", "2i", 0.0977, 0.9215, 0.4114], ["H", "2i", 0.1919, 0.6831, 0.5448], ["H", "2i", 0.1931, 0.3662, 0.8457], ["H", "2i", 0.2799, 0.2392, 0.919], ["H", "2i", 0.2865, 0.0774, 0.5815], ["H", "2i", 0.301, 0.3441, 0.5997], ["H", "2i", 0.3068, 0.982, 0.4181], ["H", "2i", 0.3132, 0.6172, 0.6869], ["H", "2i", 0.3159, 0.799, 0.9604], ["H", "2i", 0.3489, 0.4308, 0.0505], ["H", "2i", 0.3545, 0.7833, 0.1489], ["H", "2i", 0.3793, 0.9657, 0.1245], ["H", "2i", 0.4122, 0.7203, 0.5896], ["C", "2i", 0.1822, 0.153, 0.3665], ["C", "2i", 0.2145, 0.4636, 0.427], ["C", "2i", 0.2219, 0.0216, 0.4521], ["C", "2i", 0.2384, 0.3209, 0.476], ["C", "2i", 0.2383, 0.3303, 0.9475], ["C", "2i", 0.2897, 0.6367, 0.5755], ["C", "2i", 0.3039, 0.839, 0.0667], ["O", "2i", 0.0939, 0.0912, 0.1912], ["O", "2i", 0.1313, 0.4582, 0.2687]]}}, "values": {"formation_energy_eV_per_atom": -0.286, "energy_above_hull_meV_per_atom": 166, "cohesive_energy_eV_per_atom": 4.31, "band_gap_eV": 3.07, "gap_is_direct": false, "least_direct_gap_eV": 3.2, "density_g_per_cm3": 1.89, "volume_Å3_per_atom": 9.34, "magnetic_order": "none", "covalent_groups_of_non_metals_per_formula_unit": {"C5H7O2": 1, "CH3": 2}, "dimensions_of_bonding": 0, "is_polar": false, "nearest_neighbours_Å": {"H–C": 1.08, "C–O": 1.26, "In–C": 2.14}, "neighbours": {"In": "2 C at 2.14 Å and 3 O (1 at 2.22, 1 at 2.27 and 1 at 2.55 Å)", "H1, H2, H3, H4, H5, H6, H7, H8, H9, H10, H11, H12 and H13": "1 C at 1.08 to 1.09 Å", "C1 and C2": "1 O at 1.26 to 1.29 Å and 2 C at 1.39 to 1.50 Å", "C3 and C6": "3 H at 1.09 Å and 1 C at 1.50 Å", "C4": "1 H at 1.08 Å and 2 C at 1.39 and 1.41 Å (C–C–C 128°)", "C5 and C7": "3 H at 1.09 Å and 1 In at 2.14 Å", "O1": "1 C at 1.29 Å and 2 In at 2.22 and 2.55 Å", "O2": "1 C at 1.26 Å and 1 In at 2.27 Å (C–O–In 129°)"}, "shortest_distances_of_other_pairs_Å": {"In–In": 3.9}, "lowest_mixture_of_other_formulas": [{"formula": "CH4", "space_group": "I-43m", "share_of_atoms": 0.652, "formation_energy_eV_per_atom": -0.258, "structure_is_from": "the Materials Project"}, {"formula": "InO(OH)", "space_group": "Pmn2_1", "share_of_atoms": 0.174, "formation_energy_eV_per_atom": -1.628, "structure_is_from": "the Materials Project"}, {"formula": "C", "share_of_atoms": 0.174}], "energy_above_that_mixture_meV_per_atom": 166}, "measured": ["Measured at an unlisted temperature: a = 8.033 Å, b = 8.507 Å, c = 8.581 Å, α = 101.46°, β = 112.48° and γ = 108.39° (Park et al., Journal of Materials Chemistry, 2001; COD 7204140). The relaxed volume is 10.2% smaller. In the measured cell, the relaxed fractional coordinates put every atom but H within 0.24 Å of its measured place, and every H within 0.63 Å. A measured place of H is often rough, above all where it was found with X-rays, which hardly see H and put it too near the atom that it is bonded to.", "Measured: volume 9.91 Å³/atom (90 K, diffraction).", "Measured: volume 10.41 Å³/atom (293 K, diffraction)."], "notes_on_the_results": {"notes": ["DFT reaches this structure both by itself and after a learned potential has taken the relaxation's first steps. No distortion of lower symmetry was looked for, except any that an order of spins or orbitals brings, so the crystal may be unstable against one.", "Its volume ends 10% smaller than in the measured structure from which it began. The calculation leaves out thermal and zero-point expansion.", "Through its 3 O, In shares an edge with 1 In. That count leaves out C.", "The strongest bonds, judged by their lengths, form separate In₂H₂₆C₁₄O₄ groups, and the shortest contact between those is H–H at 2.28 Å. Between atoms other than H it is C–C at 3.43 Å.", "No moments survive from a start with parallel spins.", "The band gap is indirect, from the zone-boundary point k = (0, 0, 0.5) to a point near k = (0.17, 0.44, −0.13). The least direct gap lies at a point near k = (0.19, 0.55, −0.42). Here k is in the reciprocal axes of the conventional cell."]}, "run_times": {"relaxation_and_ground_state": ["The learned potential PET-MAD, first guess at the structure, which DFT may not use (46 atoms): 33 s on 4 vCPUs (AMD EPYC).", "r²SCAN+rVV10 single point, 2 runs (46 atoms, 3×3×3 k-mesh, spin-polarised): 11 to 12 s each on 16 vCPUs (AMD EPYC).", "r²SCAN+rVV10 relaxation, 4 runs (46 atoms): from 19 s (18 k-points, 11 steps) to 32 s (3×3×3 k-mesh, 15 steps) on 16 vCPUs (AMD EPYC), summing to 95 s.", "r²SCAN+rVV10 single point with band energies, 3 runs (46 atoms, 3×3×3 k-mesh): from 8 s (bands at 15 k-points) to 15 s (bands at 124 k-points) on 16 vCPUs (AMD EPYC), summing to 37 s.", "Together these used 44 vCPU-minutes."]}}